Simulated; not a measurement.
{"formula": "SrNbO3", "space_group": "Imma", "property": "plasma frequency and Fermi velocity", "method": {"name": "r²SCAN", "program": "The DFT code and BoltzTraP2 26.3.1", "known_error": "In our tests on 28 metals, its plasma frequencies missed the measured ones by 13% in the median and were mostly too high, most of all in the magnets Fe and FeSn, at 1.7 and 2.6 times the measured."}, "notes": ["BoltzTraP2 interpolated the bands from 621 irreducible k-points. The sums over the Fermi surface are at 300 K, without spin–orbit coupling. The plasma frequency is Drude's, unscreened. All electrons are taken to have one mean free path λ, which isn't calculated. Correlations that make electrons heavier are left out.", "The remaining notes are on the crystal's structure and ground state.", "A measured crystal that otherwise matches it is reported with a distortion to a lower symmetry, which the calculated one lacks."], "values": {"plasma_frequency_eV": 4.76, "rms_fermi_velocity_1e5_m_per_s": 6.81, "resistivity_times_mean_free_path_1e-16_ohm_m2": 14.7, "lowest_plasma_frequency_eV": 4.72, "highest_plasma_frequency_eV": 4.81, "resistivity_times_mean_free_path_along_best_axis_1e-16_ohm_m2": 14.5, "resistivity_times_mean_free_path_along_worst_axis_1e-16_ohm_m2": 14.9}, "structure": {"cell": {"a": 5.696, "b": 8.038, "c": 5.721}, "sites": [["Sr", "4e", 0, 0.25, 0.498], ["Nb", "4a", 0, 0, 0], ["O", "4e", 0, 0.25, 0.958], ["O", "8g", 0.25, 0.0217, 0.25]], "relaxed_in": "r²SCAN", "starting_structure": "a calculated one from the Open Quantum Materials Database"}, "ground_state": {"method": "r²SCAN", "program": "dft", "energy_above_hull_meV_per_atom": 1, "magnetic_order": "none"}, "notes_on_the_results": {"notes": ["The plasma frequency is 4.81 eV along a, 4.76 along c and 4.72 along b, with a root mean square of 4.76. On their own k-mesh, these sums have 0.25 states per eV and atom at the Fermi level.", "The resistivity times λ is 14.5 × 10⁻¹⁶ Ω m² along a, 14.8 along c and 14.9 along b, with a harmonic mean of 14.7."]}, "run_times": {"this_property": ["r²SCAN single point with band energies (10 atoms, 7×7×7 k-mesh, bands at 95 k-points): 19 s on 4 vCPUs (AMD EPYC).", "r²SCAN single point with band energies, 4 runs (10 atoms, 7×7×7 k-mesh): from 7 s (bands at 244 k-points) to 12 s (bands at 621 k-points) on 16 vCPUs (AMD EPYC), summing to 35 s.", "BoltzTraP2, band interpolation and Boltzmann transport, 3 runs (10 atoms, 3 bands): from 5 s (95 irreducible k-points) to 7 s (621 irreducible k-points) on 4 vCPUs (AMD EPYC), summing to 17 s.", "Together these used 12 vCPU-minutes."]}}